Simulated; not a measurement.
{"formula": "Yb2CuGe4O12", "space_group": "P-1", "property": "band gap and magnetic moments under pressure", "method": {"name": "r²SCAN, from cells of slightly less and more volume with the shape and atoms relaxed, at 0 K", "program": "dft", "known_error": "In our tests of r²SCAN on nine mostly stiff crystals without moments, the gap's dE/d ln V was on average 1.0 eV from the measured one and its dE/dP 7 meV per GPa, though a soft crystal's error per GPa can be many times that, and those tests say nothing of a magnet's slopes."}, "notes": ["The slopes leave out spin–orbit coupling, which can change them.", "The remaining notes are on the crystal's structure and ground state.", "r²SCAN binds trivalent Yb too weakly, by about 0.6 eV for each Yb atom beyond its usual error, and divalent YbCl₂ by 0.4, in our tests against measurement. It also puts Yb's filled 4f levels too high, which narrows the gap of a compound of divalent Yb or closes it. r²SCAN binds monovalent Cu in oxides too weakly against divalent Cu and the metal, by about 0.1 eV for each Cu atom in our test against measurement. So it makes Cu₂O unstable against CuO and Cu, though the real one is stable.", "Beside the open 4f shell of trivalent Ce, Eu or Yb, the gap in r²SCAN usually opens at the 4f levels, and was 4 to 8 times too narrow in our tests on five oxides.", "r²SCAN can choose the wrong magnetic order, or give one to a crystal that really has none."], "caution": "Some of these results are doubtful; see the notes after them.", "structure": {"cell": {"a": 4.934, "b": 7.105, "c": 7.798, "alpha": 66.87, "beta": 87.61, "gamma": 77.63}, "sites": [["Yb", "2i", 0.0458, 0.7695, 0.4528], ["Cu", "1a", 0, 0, 0], ["Ge", "2i", 0.4206, 0.382, 0.7904], ["Ge", "2i", 0.4616, 0.1639, 0.2235], ["O", "2i", 0.2505, 0.0142, 0.7973], ["O", "2i", 0.2234, 0.4241, 0.5955], ["O", "2i", 0.2494, 0.7709, 0.1949], ["O", "2i", 0.2681, 0.3016, 0.008], ["O", "2i", 0.2258, 0.0661, 0.3891], ["O", "2i", 0.4024, 0.6587, 0.7141]], "relaxed_in": "r²SCAN", "starting_structure": "a calculated one from the Materials Project"}, "values": {"gap_slope_with_pressure_meV_per_GPa": -6.4, "gap_slope_with_log_volume_eV": 0.57, "least_direct_gap_slope_with_log_volume_eV": 0.51, "log_moment_slope_with_log_volume": 0.0, "hydrostatic_bulk_modulus_GPa": 89.1}, "ground_state": {"method": "r²SCAN", "program": "dft", "energy_above_hull_meV_per_atom": 46, "band_gap_eV": 0.64, "band_gap_with_spin_orbit_eV": 0.69, "magnetic_order": "ferrimagnetic", "kind_of_order_is_decided_in_this_method": false}, "notes_on_the_results": {"notes": ["With 2% less and more volume (steps of 0.02 in ln V), and the shape and atoms relaxed, in the same magnetic order, the pressure changes by +1.78 and −1.78 GPa, which is a bulk modulus of 89.1 GPa. Each 1% of volume changes a by 0.39%, b by 0.39% and c by 0.46%, and the angles too.", "The r²SCAN gap changes by −8 meV when squeezed and by +15 meV when stretched, so dE/d ln V is 0.57 eV and dE/dP is −6.4 meV per GPa. The two sides differ, so that slope is rough.", "The least direct gap changes by −6 meV when squeezed and by +14 meV when stretched, so its dE/d ln V is 0.51 eV and its dE/dP is −5.7 meV per GPa. The two sides differ, so that slope is rough.", "The integral of the spin density's size, which is 0.16 μB per atom, changes by 0.00% when squeezed and by +0.01% when stretched, so d ln m/d ln V is 0.00. The net moment doesn't change.", "Its elastic constants didn't settle whether the structure is mechanically stable, and these results are for it with its symmetry kept.", "A slope of under 1 eV in the volume is within the method's error, so even its sign is unsure.", "The remaining notes are on the crystal's structure and ground state.", "The magnetic order is undecided, since the lowest states are too close to rank with confidence.", "A run with spin–orbit coupling can settle in several states, so it was started both afresh and from the saved density of a run without the coupling. The start from the density gives the values with the coupling, since it ended 19 meV per Yb atom below the fresh start, which had a gap of 0.61 eV. These starts can't rule out a still lower state. Each run that read the density was on the DFT code, and its time includes a repeat of the run that saved it."]}, "run_times": {"this_property": ["r²SCAN relaxation in a fixed cell, 10 runs (19 atoms, 160 k-points, spin-polarised): from 4.7 min (3 steps) to 11 min (8 steps) on 16 vCPUs (AMD EPYC), summing to 81 min.", "r²SCAN relaxation in a fixed cell (19 atoms, 160 k-points, spin-polarised, 7 steps): 14 min on 32 vCPUs (AMD EPYC).", "r²SCAN relaxation in a fixed cell, with its SCF unconverged (19 atoms, 160 k-points, spin-polarised): 3.7 min on 16 vCPUs (AMD EPYC).", "r²SCAN single point with band energies, 3 runs (19 atoms, 160 k-points, bands at 66 k-points, spin-polarised): 45 to 46 s each on 16 vCPUs (AMD EPYC), summing to 2.3 min.", "Together these used 31 vCPU-hours."]}}